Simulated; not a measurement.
{"formula": "Sr2BiV3O11", "space_group": "P-1", "property": "surface energy and band edges", "of": {"face": "(0 0 1)", "termination": "O, with O at 0.80 Å and SrBiO at 1.11 Å beneath it as cut"}, "method": {"name": "r²SCAN on a slab, with HSE06 for the band edges that are marked so", "program": "dft", "known_error": "In our tests on ten faces, ionisation energies were on average 0.4 eV off in HSE06 and 0.8 in r²SCAN, and up to 1.1 and 1.7 too low (MgO), and seven faces' affinities 0.3 and 0.4 eV off on average, and up to 0.9 and 1.2; the surface energy is untested."}, "notes": ["The band edges are the crystal's own, and leave out the face's states in the gap.", "The cut breaks 8.2 Sr–O (2.60 to 2.92 Å) and 4.1 Bi–O (2.52 Å) bonds per nm², besides 4.1 Bi–O (2.86 Å) contacts, for the two new faces together.", "The slab is bare and stoichiometric. A learned potential (PET-OMat) chose its cut and starting positions, from which r²SCAN relaxed it, with its middle held. A reconstruction may have been missed."], "structure": {"cell": {"a": 6.984, "b": 7.009, "c": 10.225, "alpha": 98.87, "beta": 95.76, "gamma": 92.54}, "sites": [["Sr", "2i", 0.147, 0.2543, 0.4761], ["Sr", "2i", 0.1583, 0.6079, 0.8646], ["Bi", "2i", 0.3468, 0.076, 0.1406], ["V", "2i", 0.1392, 0.1114, 0.8351], ["V", "2i", 0.3423, 0.7634, 0.5391], ["V", "2i", 0.3683, 0.5769, 0.237], ["O", "2i", 0.0451, 0.0578, 0.2327], ["O", "2i", 0.084, 0.2584, 0.9726], ["O", "2i", 0.1634, 0.4655, 0.2633], ["O", "2i", 0.1861, 0.9139, 0.489], ["O", "2i", 0.2002, 0.2576, 0.7301], ["O", "2i", 0.1998, 0.6041, 0.5986], ["O", "2i", 0.3276, 0.7493, 0.1375], ["O", "2i", 0.3285, 0.9719, 0.8927], ["O", "2i", 0.4686, 0.1264, 0.3506], ["O", "2i", 0.4734, 0.6596, 0.4055], ["O", "2i", 0.4926, 0.4026, 0.1561]], "relaxed_in": "r²SCAN", "starting_structure": "a calculated one from the Materials Project", "slab": {"atoms": 102, "thickness_A": 30.1, "surface_cell": {"a": 6.98, "b": 7.01, "gamma": 92.5}}}, "values": {"surface_energy_J_per_m2": 0.41, "ionisation_energy_eV": 6.47, "electron_affinity_eV": 3.42, "ionisation_energy_hse06_eV": 7.02, "electron_affinity_hse06_eV": 2.97, "gap_at_face_eV": 2.93, "filled_surface_states_above_valence_top_eV": 0.12, "tensile_surface_stress_averaged_over_directions_N_per_m": 0.0, "outer_atoms_move_out_from_slab_middle_A": {"O": -0.13}}, "ground_state": {"method": "r²SCAN", "program": "dft", "energy_above_hull_meV_per_atom": 0, "magnetic_order": "none"}, "notes_on_the_results": {"notes": ["The values leave out spin–orbit coupling, which takes the crystal's gap from 3.05 to 2.96 eV, and can move both band edges.", "The remaining notes are on the crystal's structure and ground state.", "Without spin–orbit coupling, a wide gap in r²SCAN of an oxide of Bi is typically within about 10% of the measured edge of absorption."]}, "run_times": {"this_property": ["The learned potential PET-OMat, first guess at the structure, which DFT may not use (34 atoms): 16 s on 4 vCPUs (AMD EPYC).", "The learned potential PET-OMat, screening and relaxations of candidate slabs, 4 runs: from 2.7 min (at most 128 atoms, 1 face) to 13 min (at most 128 atoms, 12 faces) on 16 vCPUs (AMD EPYC), summing to 26 min.", "r²SCAN relaxation in a fixed cell, 8 runs (cell with vacuum): from 43 s (68 atoms, 6 k-points, 7 steps) to 88 s (102 atoms, 6 k-points, 8 steps) on 16 vCPUs (AMD EPYC), summing to 8.1 min.", "r²SCAN single point, 15 runs: from 9 s (68 atoms, 4 k-points, cell with vacuum) to 48 s (102 atoms, 6 k-points, cell with vacuum) on 16 vCPUs (AMD EPYC), summing to 6.2 min.", "r²SCAN single point with band energies, 5 runs: from 7 s (34 atoms, 18 k-points, bands at 1 k-point) to 1.7 min (102 atoms, 6 k-points, bands at 17 k-points, cell with vacuum) on 16 vCPUs (AMD EPYC), summing to 5.9 min.", "r²SCAN single point with band energies (34 atoms, 12 k-points, bands at 1 k-point): 27 s on 4 vCPUs (Intel Xeon).", "HSE06 single point with band energies (34 atoms, 12 k-points, bands at 2 k-points): 36 s on 16 vCPUs (AMD EPYC).", "HSE06 single point, 4 runs (68 atoms, 4 k-points, cell with vacuum): 82 s to 2.2 min each on 16 vCPUs (AMD EPYC), summing to 6.9 min.", "Together these used 14 vCPU-hours.", "These runs were for 4 cuts of its faces together."]}}